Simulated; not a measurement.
{"formula": "Y2Ir3PtSi4", "space_group": "P-4m2", "property": "orbital make-up of the electronic states", "method": {"name": "r²SCAN, with Löwdin's projections of the states", "program": "our DFT code", "known_error": "In our tests on 61 crystals, our DFT code and VASP agreed within 0.05 eV on a centre and 1 point on a share nine times in ten, but another choice of orbitals often changes a share by 10 to 60% of itself, and typically moves a centre by 0.1 eV, or by 0.3 for an early metal's d and 0.7 for a metal's p."}, "notes": ["Our DFT code projects the states on free atoms' orbitals, made orthogonal by Löwdin's method, and our own script averages over energy, so counts and shares are approximate.", "A shell's centre is the mean energy of the middle 80% of its filled states, over all its element's atoms, and its marks are the means around their 10% and 90% points. Its count includes its share of the bonds, so a formally empty shell has one too.", "Energies are from the Fermi level, and states are counted down to −12 eV, or −17 for Y 4d and Si 3p. A shell may have gaps between its marks, so its centre is a mean and needn't be a level. Weight in a distant band can pull a mark far out, and the centre too.", "Densities of states are of both spins, and are converged to about 5%, except beside narrow peaks and in dips. Those at the Fermi level are averaged over about 0.1 eV, so beside a steep edge they take in its tail.", "The rest of the states lies in shells that aren't named, such as most elements' outer s, or in no orbital, as between the atoms. Most metals' empty p shells aren't projected on, so their neighbours' counts and shares take in part of that weight.", "The d shell of Y is wide enough to take in part of the neighbours' states, so its weight in the filled states and at the Fermi level can be too high.", "These states are calculated without spin–orbit coupling, which would split Ir 5d and Pt 5d."], "values": {"filled_shells": {"Y 4d": {"electrons_per_atom": 2.1, "centre_eV": -2.98, "lower_mark_eV": -8.2, "upper_mark_eV": -0.3}, "Ir 5d": {"electrons_per_atom": 8.1, "centre_eV": -3.55, "lower_mark_eV": -6.1, "upper_mark_eV": -1.5}, "Pt 5d": {"electrons_per_atom": 8.9, "centre_eV": -4.69, "lower_mark_eV": -6.8, "upper_mark_eV": -2.5}, "Si 3p": {"electrons_per_atom": 2.8, "centre_eV": -4.36, "lower_mark_eV": -7.4, "upper_mark_eV": -0.8}}, "states_at_the_fermi_level_per_eV_per_atom": 0.34, "mean_states_per_eV_per_atom_in_ranges_from_the_fermi_level": {"−1.5 to 0 eV": 0.47, "−0.3 to 0 eV": 0.42, "0 to 0.3 eV": 0.34, "0 to 1.5 eV": 0.38}, "shares_at_the_fermi_level_percent": {"Y 4d": 30, "Si 3p": 28, "Ir 5d": 27, "Pt 5d": 5, "the rest": 11}, "states_at_the_fermi_level_per_eV_per_atom_of_its_element": {"Y 4d": 0.5, "Ir 5d": 0.3, "Pt 5d": 0.16, "Si 3p": 0.23}}, "structure": {"cell": {"a": 4.085, "c": 9.991}, "sites": [["Y", "2g", 0, 0.5, 0.2582], ["Ir", "1a", 0, 0, 0], ["Ir", "2g", 0, 0.5, 0.6281], ["Pt", "1b", 0.5, 0.5, 0], ["Si", "1c", 0.5, 0.5, 0.5], ["Si", "1d", 0, 0, 0.5], ["Si", "2g", 0, 0.5, 0.8626]], "relaxed_in": "r²SCAN", "starting_structure": "a calculated one from the Alexandria database"}, "ground_state": {"method": "r²SCAN", "program": "our DFT code", "energy_above_hull_meV_per_atom": 51, "magnetic_order": "none"}, "notes_on_the_results": {"notes": ["Within 1.5 eV of the Fermi level the density of states, per eV and atom and averaged over about 0.1 eV, is highest (0.63) at −0.60 eV. It stays above half of that from −1.73 to +1.03 eV, which reaches beyond those 1.5 eV. Within 1.5 eV of the Fermi level it is lowest (0.28) at +1.40 eV."]}, "run_times": {"this_property": ["Our DFT code, r²SCAN single point with density of states (10 atoms, 324 k-points, 1,792-point k-mesh for the density of states): 23 s on 16 vCPUs (AMD EPYC)."]}}